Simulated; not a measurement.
{"formula": "CsSbF4", "space_group": "Pbam", "property": "surface energy and band edges", "of": {"face": "(1 1 0)", "termination": "Cs, with F at 0.34 Å beneath it as cut"}, "method": {"name": "r²SCAN on a slab, with HSE06 for the band edges that are marked so", "program": "dft", "known_error": "In our tests on ten faces, ionisation energies were on average 0.4 eV off in HSE06 and 0.8 in r²SCAN, and up to 1.1 and 1.7 too low (MgO), and seven faces' affinities 0.3 and 0.4 eV off on average, and up to 0.9 and 1.2; the surface energy is untested."}, "notes": ["The band edges are the crystal's own, and leave out the face's states in the gap.", "The cut breaks 24.0 Cs–F (3.03 to 3.65 Å) bonds per nm², for the two new faces together.", "The slab is bare and stoichiometric. A learned potential (PET-OMat) chose its cut and starting positions, from which r²SCAN relaxed it, with its middle held. A reconstruction may have been missed.", "The values leave out spin–orbit coupling.", "The remaining notes are on the crystal's structure and ground state.", "The gap of a halide in r²SCAN is typically 25 to 35% too narrow, by our tests."], "caution": "Some of these results are doubtful; see the notes after them.", "values": {"surface_energy_J_per_m2": 0.21, "ionisation_energy_eV": 5.97, "electron_affinity_eV": 0.88, "ionisation_energy_hse06_eV": 6.56, "electron_affinity_hse06_eV": 0.72, "gap_at_face_eV": 4.97, "filled_surface_states_above_valence_top_eV": 0.13, "tensile_surface_stress_averaged_over_directions_N_per_m": -0.1, "outer_atoms_move_out_from_slab_middle_A": {"Cs": -0.29}}, "structure": {"cell": {"a": 9.624, "b": 15.711, "c": 6.342}, "sites": [["Cs", "4g", 0.0913, 0.1156, 0], ["Cs", "4h", 0.1391, 0.7622, 0.5], ["Sb", "4g", 0.0288, 0.3712, 0], ["Sb", "4h", 0.2133, 0.499, 0.5], ["F", "4g", 0.1124, 0.7181, 0], ["F", "4h", 0.1629, 0.0968, 0.5], ["F", "8i", 0.11, 0.2949, 0.2237], ["F", "8i", 0.1238, 0.5856, 0.2441], ["F", "8i", 0.159, 0.9527, 0.2797]], "relaxed_in": "r²SCAN", "starting_structure": "a measured one from the Crystallography Open Database", "slab": {"atoms": 144, "thickness_A": 24.6, "surface_cell": {"a": 6.34, "b": 18.42, "gamma": 90.0}}}, "ground_state": {"method": "r²SCAN", "program": "dft", "energy_above_hull_meV_per_atom": 0, "magnetic_order": "none"}, "notes_on_the_results": {"notes": ["Another cut of this face, which the learned potential puts about as low or lower, wasn't calculated to the end or failed a check."]}, "run_times": {"this_property": ["The learned potential PET-OMat, first guess at the structure, which DFT may not use (48 atoms): 10 s on 4 vCPUs (Intel Xeon).", "The learned potential PET-OMat, screening and relaxations of candidate slabs, 4 runs: from 2.3 min (at most 128 atoms, 1 face) to 13 min (at most 200 atoms, 7 faces) on 16 vCPUs, summing to 26 min.", "r²SCAN relaxation in a fixed cell, 6 runs (cell with vacuum): from 2.8 min (48 atoms, 6 k-points, 5 steps) to 93 min (144 atoms, 4 k-points, 8 steps) on 16 vCPUs (AMD EPYC), summing to 2.4 h.", "r²SCAN relaxation in a fixed cell (240 atoms, 4 k-points, cell with vacuum, 10 steps): 3.4 h on 32 vCPUs (Intel Xeon).", "r²SCAN single point, 11 runs: from 18 s (48 atoms, 24 k-points) to 29 min (144 atoms, 4 k-points, cell with vacuum) on 16 vCPUs, summing to 66 min.", "r²SCAN single point (48 atoms, 4 k-points, cell with vacuum): 1.8 min on 4 vCPUs (AMD EPYC).", "r²SCAN single point (240 atoms, 4 k-points, cell with vacuum): 15 min on 32 vCPUs (Intel Xeon).", "r²SCAN single point with band energies, 2 runs (cell with vacuum): 4.3 min (96 atoms, 12 k-points, bands at 14 k-points) and 34 min (144 atoms, 8 k-points, bands at 10 k-points) on 16 vCPUs (AMD EPYC).", "r²SCAN single point with band energies, 2 runs (48 atoms, bands at 1 k-point): 40 s (6 k-points) and 44 s (8 k-points) on 4 vCPUs (Intel Xeon).", "r²SCAN single point with band energies (240 atoms, 4 k-points, bands at 12 k-points, cell with vacuum): 45 min on 32 vCPUs (Intel Xeon).", "HSE06 single point with band energies (48 atoms, 6 k-points, bands at 3 k-points): 5.5 min on 32 vCPUs (AMD EPYC).", "HSE06 single point (48 atoms, 4 k-points, cell with vacuum): 21 min on 16 vCPUs (AMD EPYC).", "HSE06 single point, 2 runs (cell with vacuum): 43 min (96 atoms, 2 k-points) and 1.7 h (144 atoms, 1 k-point) on 32 vCPUs (Intel Xeon).", "Together these used 298 vCPU-hours.", "These runs were for 4 cuts of its faces together."]}}